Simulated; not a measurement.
{"formula": "Cu5Mn2O10", "space_group": "P-1", "property": "electric field gradients and quadrupole couplings", "method": {"name": "r²SCAN+U (U = 3 eV on Cu and 1.7 eV on Mn)", "program": "dft", "known_error": "In our tests on 74 crystals, none a known magnet or with a U, 83 quadrupole couplings lay typically 10% from the measured ones, but small ones can be far off, and in four salts with nearly degenerate d orbitals Fe's Mössbauer splittings were mostly 1.6 to 3 times too large."}, "notes": ["The gradients are for atoms at rest. Vzz is the tensor's principal value of largest size. A coupling is the size of eQVzz/h, for the isotope's tabulated quadrupole moment Q (Stone, IAEA, INDC(NDS)-0833, 2021). A site's number counts its element's sites in the structure's order.", "The gradients are those of the magnetic state, whose order, uneven filling of the orbitals or slight distortion can give a site a gradient or an asymmetry that the structure's symmetry forbids. Where it makes a site's atoms differ, the largest is given. An NQR line leaves out the hyperfine field of that order, which would split it.", "The remaining notes are on the crystal's structure and ground state.", "In our tests on ten oxides and oxychlorides of divalent Cu, the gap in r²SCAN with a U missed measured ones by 0.4 eV on average, and was from 1.0 too narrow to 0.4 too wide.", "r²SCAN+U can choose the wrong magnetic order, or give one to a crystal that really has none.", "Where Cu is beyond divalent, the gap and the moments can be false: r²SCAN with a U gave both to LaCuO₃, whose films are paramagnetic metals (Wang et al., arXiv:2504.07369, 2025)."], "caution": "Some of these results are doubtful; see the notes after them.", "structure": {"cell": {"a": 5.239, "b": 5.303, "c": 7.746, "alpha": 91.37, "beta": 97.51, "gamma": 110.73}, "sites": [["Cu", "1a", 0, 0, 0], ["Cu", "2i", 0.2417, 0.1235, 0.6442], ["Cu", "2i", 0.4259, 0.7269, 0.9274], ["Mn", "2i", 0.1401, 0.4486, 0.2931], ["O", "2i", 0.1221, 0.1644, 0.3985], ["O", "2i", 0.1596, 0.4953, 0.742], ["O", "2i", 0.2341, 0.3825, 0.094], ["O", "2i", 0.3086, 0.0344, 0.8845], ["O", "2i", 0.3836, 0.7233, 0.3887]], "relaxed_in": "r²SCAN+U (U = 3 eV on Cu and 1.7 eV on Mn)", "starting_structure": "a calculated one from the Open Quantum Materials Database"}, "values": {"sites": {"Cu1": {"Vzz_1e21_V_per_m2": -6.04, "asymmetry": 0.73, "Vzz_axis": "at 82° to its shortest bond (to O)", "isotope": "63Cu", "quadrupole_coupling_size_MHz": 32.1, "highest_NQR_line_MHz": 17.4}, "Cu2": {"Vzz_1e21_V_per_m2": -14.6, "asymmetry": 0.39, "Vzz_axis": "at 75° to its shortest bond (to O)", "isotope": "63Cu", "quadrupole_coupling_size_MHz": 77.6, "highest_NQR_line_MHz": 39.8}, "Cu3": {"Vzz_1e21_V_per_m2": -12.7, "asymmetry": 0.96, "Vzz_axis": "at 87° to its shortest bond (to O)", "isotope": "63Cu", "quadrupole_coupling_size_MHz": 67.7, "highest_NQR_line_MHz": 38.7}, "Mn": {"Vzz_1e21_V_per_m2": 1.95, "asymmetry": 0.03, "isotope": "55Mn", "quadrupole_coupling_size_MHz": 15.6, "highest_NQR_line_MHz": 4.67}, "O1": {"Vzz_1e21_V_per_m2": -6.98, "asymmetry": 0.84, "isotope": "17O", "quadrupole_coupling_size_MHz": 4.32, "highest_NQR_line_MHz": 1.17}, "O2": {"Vzz_1e21_V_per_m2": 6.97, "asymmetry": 0.94, "isotope": "17O", "quadrupole_coupling_size_MHz": 4.32, "highest_NQR_line_MHz": 1.15}, "O3": {"Vzz_1e21_V_per_m2": 6.13, "asymmetry": 0.85, "isotope": "17O", "quadrupole_coupling_size_MHz": 3.79, "highest_NQR_line_MHz": 1.03}, "O4": {"Vzz_1e21_V_per_m2": 3.72, "asymmetry": 0.57, "isotope": "17O", "quadrupole_coupling_size_MHz": 2.3, "highest_NQR_line_MHz": 0.653}, "O5": {"Vzz_1e21_V_per_m2": 7.16, "asymmetry": 0.66, "isotope": "17O", "quadrupole_coupling_size_MHz": 4.43, "highest_NQR_line_MHz": 1.24}}}, "ground_state": {"method": "r²SCAN+U", "program": "dft", "energy_above_hull_meV_per_atom": 152, "magnetic_order": "antiferromagnetic"}, "notes_on_the_results": {"notes": ["By Löwdin's projections, Cu1's d orbitals hold 9.33 electrons, and dxy + dx²−y² − (dxz + dyz)/2 − dz² is −0.54, with z along the axis of Vzz; Cu2's d orbitals hold 9.25 electrons, and dxy + dx²−y² − (dxz + dyz)/2 − dz² is −0.62, with z along the axis of Vzz; Cu3's d orbitals hold 9.31 electrons, and dxy + dx²−y² − (dxz + dyz)/2 − dz² is −0.55, with z along the axis of Vzz. These counts move charge from anions to cations, so they compare only between sites with like neighbours, and to about 0.03 electron. A positive imbalance makes Vzz more positive, but uneven p orbitals, which aren't counted, often outweigh it.", "Where the asymmetry is near 1, Vzz's sign and axis say little.", "The remaining notes are on the crystal's structure and ground state.", "The electrons with a U may settle in several states, and this is the lowest that a search found in this cell."]}, "run_times": {"this_property": ["r²SCAN+U single point with electric field gradients (34 atoms, 112 k-points, spin-polarised): 75 s on 16 vCPUs (AMD EPYC).", "r²SCAN+U single point (34 atoms, 112 k-points, spin-polarised): 1.7 min on 16 vCPUs (AMD EPYC).", "Together these used 47 vCPU-minutes."]}}